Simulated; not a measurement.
{"formula": "Ba2SiSe4", "space_group": "P2_1/m", "property": "point defect", "of": {"defect": "Ba vacancy", "site": ["Ba", "2e", 0.2956, 0.25, 0.5813]}, "method": {"name": "r²SCAN+rVV10 supercell at one k-point, searched from several starting structures in PBEsol, corrected for its size, and set against HSE06's band edges", "program": "VASP 6.6.1, with our DFT code for the band edges and the permittivity, and pydefect 0.10.1 for the correction", "known_error": "This sort of defect wasn't checked systematically, but donors' levels deeper than 0.1 eV were 0.4 eV from measured ones on average, and anion vacancies' 0.6 eV, and localised holes were up to 0.8 eV too deep; formation energies were 0.5 eV off for Schottky and Frenkel pairs, nearly all in halides, and a like calculation of neutral oxygen vacancies was 0.8 eV off."}, "notes": ["Charges from +2 to −2 were calculated, in a supercell of 56 atoms whose images lie 11.8 Å apart. There, at one mean-value k-point, away from Γ, VASP relaxed 33 defect structures with PBEsol, and then, with r²SCAN+rVV10, the best at each charge that the defect held. A relaxation stops, often at its first step in the second functional, once it is predicted to gain under 4 meV more in the first or 8 meV in the second, and that gain is counted. One that runs out of steps may have up to 50 meV left. The size correction (after Kumagai and Oba) uses a static permittivity of 10.3 to 18.2 by axis. Of two sites it is on the one that is lowest at a charge of −2, by 0.29 eV in PBEsol. Its other charges were started only there, and on another site its levels may differ.", "At a charge of 0 or above, the vacancy's holes can bond the anions around it in many ways. So further starting structures brought those anions together, or moved one towards the empty site. The most promising new structures, if any, were also relaxed in r²SCAN+rVV10, and count where it finds them clearly lower. A still lower one isn't ruled out.", "The remaining notes are on the crystal's structure and ground state.", "The gap in r²SCAN+rVV10 is typically 20 to 30% too narrow, by our tests."], "caution": "Some of these results are doubtful; see the notes after them.", "values": {"host_band_gap_eV": 3.25, "stable_charges": null, "transition_levels": [{"charges": "+1/0", "above_valence_band_eV": null, "below_conduction_band_eV": null}, {"charges": "0/-1", "above_valence_band_eV": null, "below_conduction_band_eV": null}, {"charges": "-1/-2", "above_valence_band_eV": 1.06, "below_conduction_band_eV": 2.19}], "formation_energy_with_fermi_level_at_valence_band_top_eV": {"+1": 1.44, "0": 1.49, "-1": 1.99, "-2": 3.05}, "formation_energy_with_fermi_level_in_mid_gap_eV": -0.2, "growth_for_these_energies": {"favours_the_defect": "most", "chemical_potentials_from_elements_at_0_K_eV": {"Ba": -5.26}, "in_equilibrium_with": ["elemental Se", "solid SiSe₂ (structure by analogy)"]}, "opposite_growth": {"chemical_potentials_from_elements_at_0_K_eV": {"Ba": -3.57}, "in_equilibrium_with": ["elemental Si", "solid BaSe from the Materials Project"], "adds_to_formation_energy_eV": 1.69}, "unpaired_electrons": {"+1": 1, "0": 0, "-1": 1, "-2": 0}}, "structure": {"cell": {"a": 6.878, "b": 7.03, "c": 9.194, "beta": 109.24}, "sites": [["Ba", "2e", 0.2088, 0.25, 0.0415], ["Ba", "2e", 0.2956, 0.25, 0.5813], ["Si", "2e", 0.8007, 0.25, 0.2148], ["Se", "2e", 0.589, 0.25, 0.3595], ["Se", "2e", 0.6444, 0.25, 0.9534], ["Se", "4f", 0.0112, 0.5052, 0.277]], "relaxed_in": "r²SCAN+rVV10", "starting_structure": "a calculated one from the Materials Project"}, "ground_state": {"method": "r²SCAN+rVV10", "program": "our DFT code", "energy_above_hull_meV_per_atom": 0, "magnetic_order": "none"}, "notes_on_the_results": {"notes": ["Aligned by the mean electrostatic potential, HSE06's valence-band top lies 0.31 eV below r²SCAN+rVV10's, and its conduction-band bottom 0.18 eV above r²SCAN+rVV10's, whose gap is 2.76 eV with the supercell's settings. Unless it is said below, a deep level stays put while those edges move, so its depth changes by that edge's shift.", "The level (0/−1) isn't settled, since if the localised hole comes out too deep, it comes out too near the valence band. The crossing (0/−2) doesn't depend on that, and lies 0.78 eV above the valence-band top. At the level (−1/−2) the hole is localised on a pair of Se that were 3.57 Å apart, though it is at the point of spreading. Its energy is taken from the orbital that it empties, in the distorted cell with that orbital filled, since r²SCAN would spread it out, and moves with the valence-band top from r²SCAN to HSE06. In our tests holes that spread this far over their neighbours came out 0.2 to 0.3 eV too deep in a cell of the usual size.", "At a charge of −2, its 8 nearest Se (at first 3.31 to 3.61 Å away) move by up to 0.2 Å outwards, and its nearest Si (at first 3.92 Å away) moves about 0.05 Å inwards. At a charge of 0, one Se atom nearby moves 1.0 Å towards the site, and then has 1 Si at 2.34 Å and 1 Se at 2.43 Å, while 4 other Se atoms move 0.5 to 0.8 Å. At a charge of +1, with one unpaired electron and 82% of the atoms' spin on two Se, one Se atom nearby moves 3.3 Å towards the site, and then has 1 Si at 2.20 Å, while one other Se atom moves 3.1 Å towards the site, and two Se have formed a bond of 2.37 Å. At a charge of −1 the defect has the localised hole. It is shared by two Se, which close from 3.57 to 3.39 Å and hold 35% and 22% of its orbital.", "The following capture's numbers are only for information, and aren't settled, since the carrier is loosely trapped, and in GaN such a one's emission came out 0.8 eV too low. At a charge of −1 the defect can capture an electron from the conduction-band bottom, which frees 2.19 eV. The atoms then move, by 3.4 amu^½ Å in mass-weighted distance, and give 0.48 eV to phonons, so the emission peaks at 1.71 eV. Of that relaxation, 0.17 eV is the correction for the cell's size, mostly for the ions' polarisation beyond it. The motion and its forces are only those within the cell. By the forces that set off that motion, the phonons' mean energy is 33 meV, and so the Huang–Rhys factor is 14. That makes the band 0.30 eV wide at half its height in the cold, and 0.39 eV at 300 K. The two states' parabolas cross 1.5 eV up, which is the classical barrier to capture without light. Any error in HSE06's gap passes into these energies.", "These further numbers aren't settled. A state at a charge of +2 isn't counted, since this method can't put a further, loosely held hole on the same footing as the trapped first one. If it is counted, then by r²SCAN+rVV10's own states, at +2, +1, 0 and −2, without the trapped one, (+2/0) lies 0.26 eV above the valence-band top. With the Fermi level at (+1/0), the uncounted state at a charge of +2 lies 0.41 eV below the two that cross there. That leaves the list of stable charges and the level (+1/0) unsettled.", "By this method a hole also traps itself in the perfect crystal, by 0.23 eV, so no more than the rest of its depth binds it to the defect.", "These numbers aren't settled, and are only for information. The charges that came out stable are +1, 0, −1 and −2. Counted from the valence-band top, the runs put the level (+1/0) at 0.05 eV and the level (0/−1) at 0.50 eV.", "With the Fermi level less than 1.73 eV below the conduction-band bottom its energy is below zero, so it would form until it had pushed the Fermi level back.", "By this method, the last hole at a charge of +1 is bound hardly more deeply, if at all, than one that traps itself in the perfect crystal, which gains 0.23 eV with its self-interaction avoided. So it may belong or pass to the host, and that charge may not be stable. The charge −1 is stable by only 0.28 eV, which is within this method's error, so it may not be stable at all. Only the nearest neighbours are listed, so longer bonds may be left out. HSE06 often makes so wide a gap too narrow, by a few tenths of an eV or, in the widest, by over 2 eV, so levels may lie further from one edge or both than is given, and one just inside the true gap may be missed. The edges' error also passes into the formation energies of charged states, and of those with a shallow or localised carrier.", "The remaining notes are on the crystal's structure and ground state.", "Learned potentials relaxed some other structures of this formula and put them higher, and DFT didn't calculate them, so one may still be lower."]}, "run_times": {"this_property": ["Our DFT code, r²SCAN single point, 2 runs (14 atoms): 5 s (24 k-points) and 21 s (96 k-points) on 4 vCPUs.", "Our DFT code, r²SCAN single point with band energies, 4 runs (14 atoms): from 14 s (24 k-points, bands at 11 k-points) to 31 s (24 k-points, bands at 75 k-points) on 4 vCPUs, summing to 90 s.", "Our DFT code, HSE06 single point with band energies (14 atoms, 24 k-points, bands at 1 k-point): 2.8 min on 16 vCPUs (AMD EPYC).", "Our DFT code, r²SCAN DFPT Γ-point phonons, permittivity and Born charges with their ground state (14 atoms, 36 k-points, 96-point k-mesh for the density and further k-points of its own for the field's response): 2.9 min on 16 vCPUs (AMD EPYC).", "pydefect, finite-size charge corrections, 30 runs: 2 to 5 s each on 4 vCPUs (AMD EPYC), summing to 74 s.", "Its runs, timed or not, include those on the perfect crystal, and any on an element, but not those behind its hull of competing phases."]}}